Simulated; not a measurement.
{"formula": "Ba", "space_group": "Im-3m", "property": "the elastic constants, and the bulk, shear and Young's moduli", "method": {"name": "small strains, starting from the crystal as relaxed in r²SCAN+D3", "program": "our DFT code", "run_in": "r²SCAN+D3", "as_run": ["Our DFT code strained the relaxed crystal, in r²SCAN+D3."], "in_general": "The cell is strained slightly along each independent direction, its atoms are relaxed, and the elastic constants are read from the stresses, in the ground state's own method and magnetic order. The moduli are Hill's means for a dense polycrystal at 0 K. They say how a perfect crystal gives at first, and nothing of when it yields or breaks. Our DFT code, VASP or ABINIT gives the forces and stresses, and our own scripts fit the constants to them. Outside our DFT code they also relax the atoms, and they correct VASP's stress for its cutoff."}, "notes": ["Our DFT code strained the relaxed crystal, in r²SCAN+D3."], "values": {"bulk_modulus_in_GPa": 9, "shear_modulus_in_GPa": 6, "Young's_modulus_in_GPa": 15}, "structure": {"cell": {"a": 5.019}, "sites": [["Ba", "2a", 0, 0, 0]], "relaxed_in": "r²SCAN+D3", "starting_structure": "a measured one from the Crystallography Open Database"}, "notes_on_the_results": {"notes": ["Elastic constants in GPa (atoms relaxed under strains of about 2%): C₁₁ = 13.2, C₁₂ = 6.4, C₄₄ = 9.3.", "A polycrystal, by Hill's mean: bulk modulus 8.7 GPa, shear modulus 6.2 GPa, Young's modulus 15.0 GPa, Poisson's ratio 0.21."]}, "run_times": {"this_calculation": ["Our DFT code, r²SCAN+D3 relaxation in a fixed cell for the elastic constants, 2 runs (1 atom, 19×19×19 k-mesh, 1 step): 8 to 9 s each on 16 vCPUs."]}}